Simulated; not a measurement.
{"formula": "Tl9SmTe6", "space_group": "I4/m", "property": "electric field gradients and quadrupole couplings", "method": {"name": "r²SCAN+rVV10", "program": "our DFT code", "known_error": "In our tests on 74 crystals, 83 quadrupole couplings of various elements lay typically 10% from the measured ones, and within 25% four times in five, though small ones can be far off."}, "notes": ["The gradients are for atoms at rest. Vzz is the tensor's principal value of largest size. A site's number counts its element's sites in the structure's order.", "Spin–orbit coupling is left out, which can move the gradients at and beside Tl and Te. In our tests it moved some heavy elements' by next to nothing, and Bi's in Bi₂Se₃ by over half.", "We haven't compared a gradient at Tl1 and Tl2 with measurement, so the known error doesn't cover it.", "The remaining notes are on the crystal's structure and ground state.", "Sm is calculated as trivalent, with its 4f electrons held in the core, so their moment and levels are left out. Its PAW file is pslibrary's, regenerated with an added f projector that was set by agreement with VASP.", "Sm's empty 4f level may really lie below the conduction band, and narrow the gap.", "Without spin–orbit coupling, a narrow gap in r²SCAN+rVV10 of a compound of Sb, Te, Hg or Tl can be too wide as well as too narrow.", "With spin–orbit coupling a gap in r²SCAN+rVV10 is usually too narrow, so it needn't be nearer the real one than the gap without.", "The ground state's values with spin–orbit coupling are our DFT code's without it, plus the changes that VASP finds in r²SCAN, since our DFT code can't add it with our PAW files that hold 4f electrons in the core."], "caution": "Some of these results are doubtful; see the notes after them.", "values": {"sites": {"Tl1": {"Vzz_1e21_V_per_m2": -2.1, "asymmetry": 0.0}, "Tl2": {"Vzz_1e21_V_per_m2": -12.4, "asymmetry": 0.55}, "Sm": {"Vzz_1e21_V_per_m2": null}, "Te1": {"Vzz_1e21_V_per_m2": -5.87, "asymmetry": 0.0, "Vzz_axis": "along c (along its bonds to Sm and Tl)"}, "Te2": {"Vzz_1e21_V_per_m2": -6.64, "asymmetry": 0.88, "Vzz_axis": "at right angles to c (towards a neighbouring Sm)"}}}, "structure": {"cell": {"a": 8.895, "c": 13.179}, "sites": [["Tl", "2a", 0, 0, 0], ["Tl", "16i", 0.1382, 0.3445, 0.1602], ["Sm", "2b", 0, 0, 0.5], ["Te", "4e", 0, 0, 0.2626], ["Te", "8h", 0.1748, 0.6511, 0]], "relaxed_in": "r²SCAN+rVV10", "starting_structure": "a calculated one from the Materials Project"}, "ground_state": {"method": "r²SCAN+rVV10", "program": "our DFT code", "energy_above_hull_meV_per_atom": 0, "magnetic_order_without_4f_moments": "none"}, "notes_on_the_results": {"notes": ["In 10²¹ V/m², Vzz comes out as −5.39 (asymmetry 0.00) at Sm. That isn't given as a value, since the 4f electrons are frozen as a round shell, which leaves out their own gradient.", "By Löwdin's projections, Te1's p orbital along the axis of Vzz holds 1.50 electrons, and the two across it 1.46 each on average; Te2's p orbital along the axis of Vzz holds 1.50 electrons, and the two across it 1.43 each on average. These counts move charge from anions to cations, so they compare only between sites with like neighbours, and to about 0.03 electron. In our tests an imbalance of under 0.2 electron followed the gradient poorly.", "Where the asymmetry is near 1, Vzz's sign and axis say little.", "The remaining notes are on the crystal's structure and ground state.", "The ground state's band edges weren't searched for again with spin–orbit coupling, so its gap with that may be too wide."]}, "run_times": {"this_property": ["Our DFT code, r²SCAN+rVV10 single point with electric field gradients (16 atoms, 75 k-points): 16 s on 16 vCPUs (AMD EPYC).", "Our DFT code, r²SCAN+rVV10 single point (16 atoms, 75 k-points): 17 s on 16 vCPUs (AMD EPYC).", "Together these used 8.8 vCPU-minutes."]}}